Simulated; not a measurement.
{"formula": "Rb2Li2USe4", "space_group": "C2/m", "property": "band gap", "method": {"name": "HSE06, without phonons or spin–orbit coupling", "program": "dft", "known_error": "We have no test on such magnets, and in our tests on four magnetic dioxides of actinides HSE06 missed the measured gap by 0.3 eV on average."}, "notes": ["Whether the gap is direct is judged in the zone of the magnetic cell, which is twice as large as the crystal's primitive cell and folds its bands.", "Spin–orbit coupling, which is left out, splits a partly filled f shell, and may change this gap markedly.", "The remaining notes are on the crystal's structure and ground state.", "A partly filled 5f shell has several states in r²SCAN, and a calculation can end in one that is up to 0.1 eV per atom above the lowest, with another gap and another ranking of the magnetic orders.", "The ground state's moments on uranium are the spins alone, without the orbital moments that spin–orbit coupling brings. The real moments on uranium, and their order, may be quite different, or they may vanish.", "r²SCAN puts the filled 5f levels of uranium too high and the empty ones too low, so the real gap may be much wider than r²SCAN's.", "r²SCAN+rVV10 can choose the wrong magnetic order, or give one to a crystal that really has none."], "structure": {"cell": {"a": 15.434, "b": 4.281, "c": 7.899, "beta": 109.72}, "sites": [["Rb", "4i", 0.137, 0, 0.5631], ["Li", "4i", 0.3184, 0, 0.0125], ["U", "2a", 0, 0, 0], ["Se", "4i", 0.1935, 0, 0.166], ["Se", "4i", 0.4835, 0, 0.2308]], "relaxed_in": "r²SCAN+rVV10", "starting_structure": "a calculated one from the Alexandria database"}, "values": {"band_gap_eV": 2.68, "gap_type": "indirect", "least_direct_gap_eV": 2.71, "band_gap_with_spin_orbit_eV": null}, "ground_state": {"method": "r²SCAN+rVV10", "program": "dft", "energy_above_hull_meV_per_atom": 0, "band_gap_eV": 0.96, "band_gap_with_spin_orbit_eV": 0.78, "magnetic_order": "antiferromagnetic"}, "notes_on_the_results": {"notes": ["HSE06 with spin–orbit coupling isn't set up here for magnets. The change that the coupling makes in r²SCAN+rVV10 would leave a gap of 2.50 eV, but what it does to this partly filled shell there needn't hold in HSE06."]}, "run_times": {"this_property": ["HSE06 single point with band energies, 2 runs (18 atoms, 18 k-points, bands at 7 k-points, spin-polarised): 25 min to 2.1 h each on 16 vCPUs (AMD EPYC).", "PBEsol+U single point, 2 runs (18 atoms, 8 k-points, spin-polarised): 14 to 62 s each on 4 vCPUs (AMD EPYC).", "PBEsol+U search for the lowest filling of the orbitals (18 atoms, 8 k-points, spin-polarised, light settings): 1.9 min on 4 vCPUs (AMD EPYC).", "Together these used 40 vCPU-hours."]}}